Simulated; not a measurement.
{"formula": "SrHfSb2", "space_group": "R-3m", "property": "relaxed structure and formation energy", "method": {"name": "r²SCAN+rVV10", "program": "dft", "known_error": "On compounds with a large volume per atom in our tests, it missed measured formation enthalpies by 0.06 eV per atom and volumes by 1.7% on average. Its competing phases and elements may have used one too. Put on one zero, their energies agreed within 0.13 meV per atom in nine of ten, but about one magnetic run in fifty ended in another state."}, "notes": ["A learned potential took the relaxation's first steps, and DFT finished it. No distortion of lower symmetry was looked for, except any that an order of spins or orbitals brings, so the crystal may be unstable against one.", "The values with spin–orbit coupling rest on a further run, with no atom moved. All the others leave it out.", "The hull is built from a list of measured and predicted phases of these elements, in the same method. Most of those were relaxed by a learned potential and then loosely by DFT, which in a few left the potential's cell as it was.", "In our tests the cohesive energies of 22 transition metals missed by 0.4 eV per atom on average, and a compound carries its elements' errors in proportion.", "The states at the Fermi level are averaged over about 0.1 eV.", "Our list of phases has no other structure of this formula, so none was compared."], "structure": {"cell": {"a": 4.268, "c": 22.553}, "sites": [["Sr", "3a", 0, 0, 0], ["Hf", "3b", 0, 0, 0.5], ["Sb", "6c", 0, 0, 0.2375]], "relaxed_in": "r²SCAN+rVV10", "before_relaxation": {"source": "a calculated one from the Alexandria database", "space_group": "R-3m", "cell": {"a": 4.288, "c": 22.753}, "sites": [["Sr", "3a", 0, 0, 0], ["Hf", "3b", 0, 0, 0.5], ["Sb", "6c", 0, 0, 0.2373]]}}, "values": {"formation_energy_eV_per_atom": -0.929, "energy_above_hull_meV_per_atom": 0, "cohesive_energy_eV_per_atom": 4.48, "band_gap_eV": 0.0, "states_at_fermi_level_per_eV_per_atom": 0.17, "unenhanced_sommerfeld_coefficient_mJ_per_K2_per_mol_of_atoms": 0.4, "density_g_per_cm3": 7.14, "volume_Å3_per_atom": 29.65, "magnetic_order": "none", "formation_energy_with_spin_orbit_eV_per_atom": -0.933, "band_gap_with_spin_orbit_eV": 0.0, "states_at_fermi_level_with_spin_orbit_per_eV_per_atom": 0.18, "dimensions_of_bonding": 3, "is_polar": false, "nearest_neighbours_Å": {"Hf–Sb": 2.94, "Sr–Sb": 3.28}, "neighbours": {"Sr": "6 Sb at 3.28 Å [octahedron, angles 81 to 99°]", "Hf": "6 Sb at 2.94 Å [octahedron, angles 87 to 93°]", "Sb": "3 Hf at 2.94 Å and 3 Sr at 3.28 Å"}, "lowest_mixture_of_other_formulas": [{"formula": "HfSb", "space_group": "Cmcm", "share_of_atoms": 0.5, "formation_energy_eV_per_atom": -0.651, "structure_is_from": "the Materials Project"}, {"formula": "SrSb", "space_group": "P-62m", "share_of_atoms": 0.5, "formation_energy_eV_per_atom": -1.161, "structure_is_by_analogy": true}], "energy_above_that_mixture_meV_per_atom": -23}, "notes_on_the_results": {"notes": ["The formation energy is relative to fcc Sr (ferromagnetic in r²SCAN+rVV10, unlike the real metal; the moments lower it by about 8 meV per atom), hcp Hf and rhombohedral Sb.", "The relaxed crystal is itself among the listed phases, one from Alexandria.", "No moments survive from a start with parallel spins.", "Its electrons could fill whole bands, but these overlap the next by at least 1.01 eV."]}, "run_times": {"relaxation_and_ground_state": ["The learned potential PET-MAD, first guess at the structure, which DFT may not use (4 atoms): 14 s on 4 vCPUs (AMD EPYC).", "r²SCAN+rVV10 single point, 3 runs (4 atoms): from 4 s (81 k-points, spin-polarised) to 6 s (256 k-points, spin-polarised, light settings) on 4 vCPUs, summing to 14 s.", "r²SCAN+rVV10 relaxation, 2 runs (4 atoms, 4 steps): 9 s (392 k-points) and 67 s (2,048 k-points) on 4 vCPUs.", "r²SCAN+rVV10 single point with band energies (4 atoms, 400 k-points, bands at 229 k-points): 8 s on 16 vCPUs (AMD EPYC).", "r²SCAN+rVV10 single point with density of states (4 atoms, 1,323 k-points): 9 s on 4 vCPUs (AMD EPYC 9R45).", "r²SCAN+rVV10+SOC single point with density of states (4 atoms, 1,323 k-points): 3 s on one H100 GPU.", "Together these used 9.7 vCPU-minutes and 3 s of an H100."]}}